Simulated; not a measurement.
{"formula": "Y2Co2SiC", "space_group": "Immm", "property": "orbital make-up of the electronic states", "method": {"name": "r²SCAN, with Löwdin's projections of the states", "program": "our DFT code", "known_error": "In our tests on 61 crystals, our DFT code and VASP agreed within 0.05 eV on a centre and 1 point on a share nine times in ten, but another choice of orbitals often changes a share by 10 to 60% of itself, and typically moves a centre by 0.1 eV, or by 0.3 for an early metal's d and 0.7 for a metal's p."}, "notes": ["Our DFT code projects the states on free atoms' orbitals, made orthogonal by Löwdin's method, and our own script averages over energy, so counts and shares are approximate.", "A shell's centre is the mean energy of the middle 80% of its filled states, over all its element's atoms, and its marks are the means around their 10% and 90% points. Its count includes its share of the bonds, so a formally empty shell has one too.", "Energies are from the Fermi level, and states are counted down to −12 eV, or −17 for Y 4d, Si 3p and C 2p. A shell may have gaps between its marks, so its centre is a mean and needn't be a level. Weight in a distant band can pull a mark far out, and the centre too.", "Densities of states are of both spins, and are converged to about 5%, except beside narrow peaks and in dips. Those at the Fermi level are averaged over about 0.1 eV, so beside a steep edge they take in its tail.", "The rest of the states lies in shells that aren't named, such as most elements' outer s, or in no orbital, as between the atoms. Most metals' empty p shells aren't projected on, so their neighbours' counts and shares take in part of that weight.", "The d shell of Y is wide enough to take in part of the neighbours' states, so its weight in the filled states and at the Fermi level can be too high.", "The remaining notes are on the crystal's structure and ground state.", "r²SCAN can give a metal moments that are too large, or that the real one lacks, and can choose the wrong order."], "structure": {"cell": {"a": 3.781, "b": 6.089, "c": 8.601}, "sites": [["Y", "4i", 0, 0, 0.3074], ["Co", "4g", 0, 0.2085, 0], ["Si", "2b", 0, 0.5, 0.5], ["C", "2d", 0.5, 0, 0.5]], "relaxed_in": "r²SCAN", "starting_structure": "a calculated one, made by putting other elements into a structure from the Materials Project or the Crystallography Open Database and relaxing it with the learned potential PET-OMat"}, "values": {"filled_shells": {"Y 4d": {"electrons_per_atom": 2.0, "centre_eV": -2.75, "lower_mark_eV": null, "upper_mark_eV": -0.6}, "Co 3d": {"electrons_per_atom": 7.9, "centre_eV": -2.31, "lower_mark_eV": -4.4, "upper_mark_eV": -0.9}, "Si 3p": {"electrons_per_atom": 3.1, "centre_eV": -3.48, "lower_mark_eV": -5.2, "upper_mark_eV": -1.3}, "C 2p": {"electrons_per_atom": 3.4, "centre_eV": -3.9, "lower_mark_eV": -5.2, "upper_mark_eV": -1.3}}, "states_at_the_fermi_level_per_eV_per_atom": 0.18, "mean_states_per_eV_per_atom_in_ranges_from_the_fermi_level": {"−1.5 to 0 eV": 0.7, "−0.3 to 0 eV": 0.23, "0 to 0.3 eV": 0.49, "0 to 1.5 eV": 0.68}, "shares_at_the_fermi_level_percent": {"Co 3d": 40, "Y 4d": 36, "Si 3p": 10, "C 2p": 7, "the rest": 8}, "states_at_the_fermi_level_per_eV_per_atom_of_its_element": {"Y 4d": 0.2, "Co 3d": 0.22, "Si 3p": 0.11, "C 2p": 0.076}}, "ground_state": {"method": "r²SCAN", "program": "our DFT code", "energy_above_hull_meV_per_atom": 0, "magnetic_order": "antiferromagnetic"}, "notes_on_the_results": {"notes": ["Part of Y 4d lies far down, among the s bands, which pull its lower mark down to −7.8 eV, so that isn't given as a value.", "Within 1.5 eV of the Fermi level the density of states, per eV and atom and averaged over about 0.1 eV, is highest (1.42) at −1.45 eV. It stays above half of that from −2.68 to −0.88 eV, which reaches beyond those 1.5 eV. Within 1.5 eV of the Fermi level it is lowest (0.16) at −0.05 eV."]}, "run_times": {"this_property": ["Our DFT code, r²SCAN single point with density of states (12 atoms, 294 k-points, 1,690-point k-mesh for the density of states, spin-polarised): 1.9 min on 16 vCPUs (AMD EPYC)."]}}